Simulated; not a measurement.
{"material": "Sr₀.₅Pb₀.₅Zr₀.₇₅Ti₀.₂₅O₃/CaZr₀.₇₅Hf₀.₂₅O₃ on Sr₀.₅Pb₀.₅Zr₀.₇₅Ti₀.₂₅O₃(001)", "family": "junctions of perovskite oxides", "design": {"substrate": "Sr0.5Pb0.5Zr0.75Ti0.25O3", "face": "001", "first": "Sr0.5Pb0.5Zr0.75Ti0.25O3", "second": "CaZr0.75Hf0.25O3"}, "junction": "Sr₀.₅Pb₀.₅Zr₀.₇₅Ti₀.₂₅O₃/CaZr₀.₇₅Hf₀.₂₅O₃ on Sr₀.₅Pb₀.₅Zr₀.₇₅Ti₀.₂₅O₃(001)", "structure": "perovskite", "substrate": "Sr₀.₅Pb₀.₅Zr₀.₇₅Ti₀.₂₅O₃", "face": "(001)", "method": {"program": "dft", "version": "0.2.0 for most permittivities and relaxations of superlattices", "settings": "PAW at 520 eV. Each layer is relaxed in r²SCAN as a strained bulk crystal. Its band edges are those of a dielectric-dependent hybrid, which is PBE0 with its share of exact exchange set once to the inverse of the layer's electronic permittivity in r²SCAN. r²SCAN adds the shifts from a finer k-mesh and from spin–orbit coupling. The potentials at the atoms of an r²SCAN superlattice line up the two layers, whose middles are held while the interfaces relax, and the barriers are the mean of its two interfaces'."}, "check_against_measurements": {"summary": "The barrier for holes was compared with five measured junctions (Schafranek et al., 2011; Treske et al., 2015; Baniecki et al., 2017; Kim et al., 2019; Hoffmann et al., 2026), which are too few for a verdict. Two of the five are photoemission values that their authors think 0.3 and 0.4 eV too small, and two more junctions were left out since laboratories disagree. Its mean error was 0.58 eV in a value, more than the measured values' mean size of 0.34 eV, and 0.43 eV in a change between two junctions, which beats predicting no change (0.73 eV) only through one of the five. Two barriers calculated as 1.1 eV were measured as 0.16 and 0.30 eV, and one calculated as −0.54 eV as 0.15 eV. HSE06, which hadn't been chosen beforehand, did better on the same five, with 0.37 eV in a value and 0.16 eV in a change. The barrier for electrons did worse than predicting no change, with a mean error of 1.2 eV on six junctions, whose values were derived from valence offsets and gaps, or from tunnelling fits that their authors call underestimates (Kim et al., 2017 and 2019; Cho et al., 2021). Alloys and the gaps are unchecked.", "properties": {"barrier for holes": {"bar": "missed, with too few cases, an error in a change of 0.43 eV, against a bar of 0.35 and 0.73 for predicting no change, and an error in a value of 0.58 eV, against a bar of 0.17", "least_change_taken_as_resolved": "0.75 eV"}}, "failed": {"barrier for electrons": "an error in a change of 0.83 eV, against a bar of 0.13 and 0.27 for predicting no change"}}, "warnings": "An alloy is one small ordered cell, the interfaces are undoped, and the atoms don't vibrate. Whether a layer could be grown, or would relax its strain, separate or take another structure, is untested. Each bulk layer keeps a centre of inversion, so a ferroelectric is calculated unpolarised. The superlattice's free planes can polarise. In five junctions with a titanate, barring their moves in the plane changed the r²SCAN line-up by up to 0.05 eV. Relaxed in the DFT code's r²SCAN, eleven alloys' lattice constants lay from 0.1% below to 0.8% above the interpolated ones, so an alloy's strains can be out by that much. Two B cations in equal amounts are in rock-salt order, whose gap may be far from a random alloy's. The layers share an AO plane at one interface and a BO₂ plane at the other, and the barriers are the mean of the two. Those planes leave no charge even where the cations' valences differ, so any electron gas is left out.", "definitions": "The barrier for electrons is the second layer's conduction edge less the first's, and that for holes is the first's valence edge less the second's. Of the four methods, the last is the result, and the only one that the check against measurements speaks of. The substrate only sets the lattice in the plane. Strain is positive under tension, against a lattice that in an alloy is interpolated linearly between calculated ones.", "barriers_from_the_first_layer_into_the_second_eV": {"r²SCAN": {"electrons": 1.387, "holes": 0.716}, "HSE06": {"electrons": 1.326, "holes": 0.997}, "dielectric-dependent hybrid": {"electrons": 1.511, "holes": 1.229}, "that hybrid with spin–orbit coupling": {"electrons": 1.526, "holes": 1.225}}, "calculated_alignment": "straddling (type I)", "layers": [{"material": "Sr₀.₅Pb₀.₅Zr₀.₇₅Ti₀.₂₅O₃", "is_an_ordered_model_of_an_alloy": true, "strains_along_the_cell_vectors_in_the_plane_percent": [0.0, 0.0], "principal_strains_in_the_plane_percent": [0.0, 0.0], "strain_along_the_growth_percent": 0.17, "mean_bonds_A": {"Zr–O": 2.096, "Ti–O": 1.991}, "mean_B_O_B_angles_degrees": {"in the plane": 159.7, "across the plane": 160.6}, "electronic_permittivity_r2scan": 5.37, "share_of_exact_exchange": 0.186, "orbitals_of_the_edges_r2scan": {"valence": {"O 2p": 0.77, "Pb 6s": 0.223}, "conduction": {"O 2p": 0.017, "Zr 4d": 0.247, "Ti 3d": 0.712, "Pb 6p": 0.017}}, "gap_eV": {"r²SCAN": 2.361, "HSE06": 3.209, "dielectric-dependent hybrid": 3.419, "that hybrid with spin–orbit coupling": 3.391}, "structure_before_relaxing_A": {"symbols": ["O", "O", "O", "O", "O", "O", "O", "O", "O", "O", "O", "O", "Zr", "Zr", "Zr", "Ti", "Sr", "Pb", "Sr", "Pb"], "cell": [[5.758, 0.0, 0.0], [0.0, 5.758, 0.0], [0.0, 0.0, 8.143]], "positions": [[1.29555, 1.58345, -0.203576], [4.17455, 1.29555, 0.203576], [1.58345, 4.46245, -0.203576], [4.46245, 4.17455, 0.203576], [0.287899, 0.0, 2.03575], [2.591101, 2.879, 2.03575], [1.29555, 1.58345, 4.275076], [4.17455, 1.29555, 3.867924], [1.58345, 4.46245, 4.275076], [4.46245, 4.17455, 3.867924], [-0.287899, 0.0, 6.10725], [3.166899, 2.879, 6.10725], [0.0, 0.0, 0.0], [2.879, 2.879, 0.0], [0.0, 0.0, 4.0715], [2.879, 2.879, 4.0715], [2.879, 0.0, 2.03575], [0.0, 2.879, 2.03575], [2.879, 0.0, 6.10725], [0.0, 2.879, 6.10725]]}, "structure_after_relaxing_A": {"symbols": ["O", "O", "O", "O", "O", "O", "O", "O", "O", "O", "O", "O", "Zr", "Zr", "Zr", "Ti", "Sr", "Pb", "Sr", "Pb"], "cell": [[5.758, 0.0, 0.0], [0.0, 5.758, 0.0], [0.016797, -0.002396, 8.156946]], "positions": [[1.214703, 1.682986, 7.838579], [4.033792, 1.160205, 0.211204], [1.741005, 4.5954, 7.945742], [4.560094, 4.072619, 0.318367], [0.367661, 0.076068, 2.047696], [2.558498, 2.890061, 2.114916], [1.434845, 1.541369, 4.356599], [4.182298, 1.383284, 3.868003], [1.592499, 4.372321, 4.288943], [4.339952, 4.214236, 3.800347], [5.407136, -0.078463, 6.10925], [3.216299, 2.865543, 6.042029], [-0.0, 0.0, 0.0], [2.879, 2.879, 0.0], [0.008398, -0.001198, 4.078473], [2.887398, 2.877802, 4.078473], [2.893771, -0.109362, 2.096063], [-0.026088, 2.825321, 2.114167], [2.881026, 0.106966, 6.060883], [0.042885, 2.930283, 6.042779]]}}, {"material": "CaZr₀.₇₅Hf₀.₂₅O₃", "is_an_ordered_model_of_an_alloy": true, "strains_along_the_cell_vectors_in_the_plane_percent": [1.66, 1.66], "principal_strains_in_the_plane_percent": [1.66, 1.66], "strain_along_the_growth_percent": -0.97, "mean_bonds_A": {"Zr–O": 2.111, "Hf–O": 2.098}, "mean_B_O_B_angles_degrees": {"in the plane": 148.1, "across the plane": 143.4}, "electronic_permittivity_r2scan": 4.22, "share_of_exact_exchange": 0.237, "orbitals_of_the_edges_r2scan": {"valence": {"O 2p": 0.989, "Zr 4p": 0.006}, "conduction": {"O 2p": 0.027, "Zr 4d": 0.863, "Hf 5d": 0.106}}, "gap_eV": {"r²SCAN": 4.463, "HSE06": 5.532, "dielectric-dependent hybrid": 6.159, "that hybrid with spin–orbit coupling": 6.142}, "structure_before_relaxing_A": {"symbols": ["O", "O", "O", "O", "O", "O", "O", "O", "O", "O", "O", "O", "Zr", "Zr", "Zr", "Hf", "Ca", "Ca", "Ca", "Ca"], "cell": [[5.758, 0.0, 0.0], [0.0, 5.758, 0.0], [0.0, 0.0, 7.931283]], "positions": [[1.29555, 1.58345, -0.198285], [4.17455, 1.29555, 0.198285], [1.58345, 4.46245, -0.198285], [4.46245, 4.17455, 0.198285], [0.287896, 0.0, 1.982821], [2.591104, 2.879, 1.982821], [1.29555, 1.58345, 4.163926], [4.17455, 1.29555, 3.767357], [1.58345, 4.46245, 4.163926], [4.46245, 4.17455, 3.767357], [-0.287896, 0.0, 5.948463], [3.166896, 2.879, 5.948463], [0.0, 0.0, 0.0], [2.879, 2.879, 0.0], [0.0, 0.0, 3.965642], [2.879, 2.879, 3.965642], [2.879, 0.0, 1.982821], [0.0, 2.879, 1.982821], [2.879, 0.0, 5.948463], [0.0, 2.879, 5.948463]]}, "structure_after_relaxing_A": {"symbols": ["O", "O", "O", "O", "O", "O", "O", "O", "O", "O", "O", "O", "Zr", "Zr", "Zr", "Hf", "Ca", "Ca", "Ca", "Ca"], "cell": [[5.758, 0.0, 0.0], [-0.0, 5.758, 0.0], [0.00164, 0.007842, 7.932474]], "positions": [[1.163646, 1.724838, 7.491184], [4.041594, 1.162668, 0.439119], [1.718046, 4.603173, 7.493356], [4.595994, 4.041003, 0.44129], [0.616729, 0.234963, 1.984284], [2.268722, 3.108861, 1.991897], [1.182143, 1.714626, 4.402104], [4.046286, 1.182549, 3.530894], [1.713355, 4.583292, 4.40158], [4.577497, 4.051215, 3.53037], [5.142912, -0.227122, 5.94819], [3.490918, 2.656981, 5.940577], [-0.0, -0.0, -0.0], [2.879, 2.879, -0.0], [0.00082, 0.003921, 3.966237], [2.87982, 2.882921, 3.966237], [2.939077, -0.256536, 1.989489], [-0.059151, 2.624765, 1.988128], [2.820563, 0.264378, 5.942985], [0.060791, 3.141077, 5.944347]]}}], "superlattice": {"thicknesses_A": {"CaZr₀.₇₅Hf₀.₂₅O₃": 21.8, "Sr₀.₅Pb₀.₅Zr₀.₇₅Ti₀.₂₅O₃": 26.5}, "atoms_held": [1, 3, 6, 8, 11, 14, 17, 20, 23, 26, 29, 31, 34, 36, 39, 42, 45, 48, 51, 53, 56, 59, 63, 66, 70, 73, 76, 79, 82, 85, 89, 92, 95, 98, 102, 105, 108, 111, 115, 118], "structure_before_relaxing_A": {"symbols": ["O", "O", "O", "O", "O", "O", "O", "O", "O", "O", "O", "O", "O", "O", "O", "O", "O", "O", "O", "O", "O", "O", "O", "O", "O", "O", "O", "O", "O", "O", "O", "O", "O", "Zr", "Zr", "Zr", "Zr", "Zr", "Zr", "Zr", "Zr", "Hf", "Hf", "Hf", "Ca", "Ca", "Ca", "Ca", "Ca", "Ca", "Ca", "Ca", "Ca", "Ca", "Ca", "O", "O", "O", "O", "O", "O", "O", "O", "O", "O", "O", "O", "O", "O", "O", "O", "O", "O", "O", "O", "O", "O", "O", "O", "O", "O", "O", "O", "O", "O", "O", "O", "O", "O", "O", "O", "O", "O", "O", "Zr", "Zr", "Zr", "Zr", "Zr", "Zr", "Zr", "Zr", "Zr", "Zr", "Ti", "Ti", "Ti", "Sr", "Sr", "Sr", "Pb", "Pb", "Pb", "Sr", "Sr", "Sr", "Sr", "Pb", "Pb", "Pb"], "cell": [[5.758, 0.0, 0.0], [-0.0, 5.758, 0.0], [0.0591, 0.013778, 48.324378]], "positions": [[1.221106, 1.730775, 47.883088], [1.163646, 1.724838, 7.491184], [1.165286, 1.73268, 15.423658], [4.043234, 1.17051, 8.371593], [4.044874, 1.178352, 16.304067], [1.775506, 4.60911, 47.88526], [1.718046, 4.603173, 7.493356], [1.719686, 4.611015, 15.42583], [4.597634, 4.048845, 8.373764], [4.599274, 4.056687, 16.306238], [0.616729, 0.234963, 1.984284], [0.618369, 0.242805, 9.916758], [0.620009, 0.250647, 17.849232], [2.268722, 3.108861, 1.991897], [2.270362, 3.116703, 9.924371], [2.272002, 3.124545, 17.856845], [1.182143, 1.714626, 4.402104], [1.183783, 1.722468, 12.334578], [1.185423, 1.73031, 20.267052], [4.046286, 1.182549, 3.530894], [4.047926, 1.190391, 11.463368], [4.049566, 1.198233, 19.395842], [1.713355, 4.583292, 4.40158], [1.714995, 4.591134, 12.334054], [1.716635, 4.598976, 20.266528], [4.577497, 4.051215, 3.53037], [4.579137, 4.059057, 11.462844], [4.580777, 4.066899, 19.395318], [5.142912, 5.530878, 5.94819], [5.144552, 5.53872, 13.880664], [3.490918, 2.656981, 5.940577], [3.492558, 2.664823, 13.873051], [3.494198, 2.672665, 21.805525], [-0.0, 0.0, -0.0], [5.75964, 0.007842, 7.932474], [5.76128, 0.015684, 15.864948], [2.88064, 2.886842, 7.932474], [2.88228, 2.894684, 15.864948], [5.75882, 0.003921, 3.966237], [5.76046, 0.011763, 11.898711], [5.7621, 0.019605, 19.831185], [2.87982, 2.882921, 3.966237], [2.88146, 2.890763, 11.898711], [2.8831, 2.898605, 19.831185], [2.939077, 5.501464, 1.989489], [2.940717, 5.509306, 9.921963], [2.942357, 5.517148, 17.854437], [5.698849, 2.624765, 1.988128], [5.700489, 2.632607, 9.920602], [5.702129, 2.640449, 17.853076], [2.820563, 0.264378, 5.942985], [2.822203, 0.27222, 13.875459], [0.060791, 3.141077, 5.944347], [0.062431, 3.148919, 13.876821], [0.064071, 3.156761, 21.809295], [1.206615, 1.706348, 23.535173], [1.223412, 1.703952, 31.692119], [1.240209, 1.701556, 39.849065], [4.042501, 1.181171, 24.064744], [4.059298, 1.178775, 32.22169], [4.076095, 1.176379, 40.378636], [4.033792, 1.160205, 0.211204], [1.732917, 4.618762, 23.642336], [1.749714, 4.616366, 31.799282], [1.766511, 4.61397, 39.956228], [4.568803, 4.093585, 24.171907], [4.5856, 4.091189, 32.328853], [4.602397, 4.088793, 40.485799], [4.560094, 4.072619, 0.318367], [0.37637, 0.097034, 25.901236], [0.393167, 0.094638, 34.058182], [0.409964, 0.092242, 42.215128], [2.567207, 2.911027, 25.968456], [2.584004, 2.908631, 34.125402], [2.600801, 2.906235, 42.282348], [1.443554, 1.562335, 28.210139], [1.460351, 1.559939, 36.367085], [1.477148, 1.557543, 44.524031], [4.191007, 1.40425, 27.721543], [4.207804, 1.401854, 35.878489], [4.224601, 1.399458, 44.035435], [1.601208, 4.393287, 28.142483], [1.618005, 4.390891, 36.299429], [1.634802, 4.388495, 44.456375], [4.348661, 4.235202, 27.653887], [4.365458, 4.232806, 35.810833], [4.382255, 4.23041, 43.967779], [5.399048, 5.702899, 21.805844], [5.415845, 5.700503, 29.96279], [5.432642, 5.698107, 38.119736], [5.449439, 5.695711, 46.276682], [3.225008, 2.886509, 29.895569], [3.241805, 2.884113, 38.052515], [3.258602, 2.881717, 46.209461], [5.766709, 0.020966, 23.85354], [5.783506, 0.01857, 32.010486], [5.800303, 0.016174, 40.167432], [2.887709, 2.899966, 23.85354], [2.904506, 2.89757, 32.010486], [2.921303, 2.895174, 40.167432], [2.879, 2.879, 0.0], [5.775107, 0.019768, 27.932013], [5.791904, 0.017372, 36.088959], [5.808701, 0.014976, 44.245905], [2.896107, 2.898768, 27.932013], [2.912904, 2.896372, 36.088959], [2.929701, 2.893976, 44.245905], [2.90248, 5.669604, 25.949603], [2.919277, 5.667208, 34.106549], [2.936074, 5.664812, 42.263495], [5.740621, 2.846287, 25.967707], [5.757418, 2.843891, 34.124653], [5.774215, 2.841495, 42.281599], [2.872938, 0.130328, 21.757477], [2.889735, 0.127932, 29.914423], [2.906532, 0.125536, 38.071369], [2.923329, 0.12314, 46.228315], [0.051594, 2.951249, 29.896319], [0.068391, 2.948853, 38.053265], [0.085188, 2.946457, 46.210211]]}, "structure_after_relaxing_A": {"symbols": ["O", "O", "O", "O", "O", "O", "O", "O", "O", "O", "O", "O", "O", "O", "O", "O", "O", "O", "O", "O", "O", "O", "O", "O", "O", "O", "O", "O", "O", "O", "O", "O", "O", "Zr", "Zr", "Zr", "Zr", "Zr", "Zr", "Zr", "Zr", "Hf", "Hf", "Hf", "Ca", "Ca", "Ca", "Ca", "Ca", "Ca", "Ca", "Ca", "Ca", "Ca", "Ca", "O", "O", "O", "O", "O", "O", "O", "O", "O", "O", "O", "O", "O", "O", "O", "O", "O", "O", "O", "O", "O", "O", "O", "O", "O", "O", "O", "O", "O", "O", "O", "O", "O", "O", "O", "O", "O", "O", "O", "Zr", "Zr", "Zr", "Zr", "Zr", "Zr", "Zr", "Zr", "Zr", "Zr", "Ti", "Ti", "Ti", "Sr", "Sr", "Sr", "Pb", "Pb", "Pb", "Sr", "Sr", "Sr", "Sr", "Pb", "Pb", "Pb"], "cell": [[5.758, 0.0, 0.0], [0.0, 5.758, 0.0], [0.0591, 0.013778, 48.324378]], "positions": [[1.226311, 1.752459, 48.031811], [1.163646, 1.724838, 7.491184], [1.167847, 1.729583, 15.409579], [4.043234, 1.17051, 8.371593], [4.04386, 1.177604, 16.307318], [1.828896, 4.668214, 48.029809], [1.718046, 4.603173, 7.493356], [1.719367, 4.612357, 15.43219], [4.597634, 4.048845, 8.373764], [4.597701, 4.059255, 16.310365], [0.603178, 0.240696, 1.996124], [0.618369, 0.242805, 9.916758], [0.617446, 0.268838, 17.844174], [2.288361, 3.099777, 1.992741], [2.270362, 3.116703, 9.924371], [2.266799, 3.105419, 17.847276], [1.188637, 1.703627, 4.405012], [1.183783, 1.722468, 12.334578], [1.146136, 1.74536, 20.266869], [4.041154, 1.169839, 3.525066], [4.047926, 1.190391, 11.463368], [4.024096, 1.196269, 19.428912], [1.708831, 4.57201, 4.404613], [1.714995, 4.591134, 12.334054], [1.650162, 4.556341, 20.192691], [4.591303, 4.035253, 3.528351], [4.579137, 4.059057, 11.462844], [4.524248, 4.099078, 19.392867], [5.136508, 5.528415, 5.950782], [5.144552, 5.53872, 13.880664], [3.495289, 2.653326, 5.94124], [3.492558, 2.664823, 13.873051], [3.436888, 2.807839, 21.835085], [0.034151, -0.05819, 0.032266], [5.75964, 0.007842, 7.932474], [5.759592, 0.022102, 15.860632], [2.88064, 2.886842, 7.932474], [2.881177, 2.891845, 15.862311], [5.750954, -0.001871, 3.976026], [5.76046, 0.011763, 11.898711], [5.757471, 0.020769, 19.811992], [2.887337, 2.88145, 3.966977], [2.88146, 2.890763, 11.898711], [2.854229, 2.888666, 19.827629], [2.929488, 5.50907, 1.950244], [2.940717, 5.509306, 9.921963], [2.938193, 5.504816, 17.849629], [5.713549, 2.60517, 1.966557], [5.700489, 2.632607, 9.920602], [5.695698, 2.660179, 17.870583], [2.813575, 0.264855, 5.937066], [2.822203, 0.27222, 13.875459], [0.065801, 3.136945, 5.938106], [0.062431, 3.148919, 13.876821], [0.048286, 3.171041, 21.863217], [1.182172, 1.702528, 23.432887], [1.223412, 1.703952, 31.692119], [1.195574, 1.740946, 39.89538], [3.99824, 1.149738, 24.134754], [4.059298, 1.178775, 32.22169], [4.042366, 1.159298, 40.34665], [4.079758, 1.214798, 0.393311], [1.62718, 4.528274, 23.547619], [1.749714, 4.616366, 31.799282], [1.760479, 4.630405, 39.972201], [4.537814, 4.096925, 24.173397], [4.5856, 4.091189, 32.328853], [4.592208, 4.097091, 40.475803], [4.564665, 4.093001, 0.432599], [0.388426, -0.103975, 25.898718], [0.393167, 0.094638, 34.058182], [0.370787, 0.197648, 42.225135], [2.608036, 2.936355, 25.988118], [2.584004, 2.908631, 34.125402], [2.577344, 2.907226, 42.269973], [1.506039, 1.517057, 28.177671], [1.460351, 1.559939, 36.367085], [1.431572, 1.575398, 44.504054], [4.221167, 1.391492, 27.742731], [4.207804, 1.401854, 35.878489], [4.188094, 1.424767, 44.018224], [1.626507, 4.372185, 28.173542], [1.618005, 4.390891, 36.299429], [1.588191, 4.402305, 44.435494], [4.381637, 4.223185, 27.663003], [4.365458, 4.232806, 35.810833], [4.292617, 4.29449, 44.036894], [5.293127, 5.54081, 21.837724], [5.426934, 5.609993, 29.957941], [5.432642, 5.698107, 38.119736], [5.438422, 5.924906, 46.294243], [3.256405, 2.886682, 29.909065], [3.241805, 2.884113, 38.052515], [3.197171, 2.837566, 46.204094], [5.735199, 0.087067, 23.839137], [5.783506, 0.01857, 32.010486], [5.786166, 0.000451, 40.164528], [2.872652, 2.907518, 23.863513], [2.904506, 2.89757, 32.010486], [2.938976, 2.894938, 40.167835], [2.880121, 2.869143, 0.007603], [5.773704, 0.099511, 27.926784], [5.791904, 0.017372, 36.088959], [5.803037, -0.061538, 44.263392], [2.857128, 2.933794, 27.931562], [2.912904, 2.896372, 36.088959], [2.982517, 2.860769, 44.259309], [2.899156, 5.699041, 26.012031], [2.919277, 5.667208, 34.106549], [2.929, 5.645231, 42.250864], [5.672491, 3.055083, 25.967113], [5.757418, 2.843891, 34.124653], [5.908267, 2.718446, 42.268797], [2.836593, 0.203127, 21.855723], [2.888697, 0.150182, 29.930403], [2.906532, 0.125536, 38.071369], [2.929589, 0.086358, 46.160812], [-0.019068, 3.049385, 29.901614], [0.068391, 2.948853, 38.053265], [0.160035, 2.752931, 46.20238]]}}, "run_times": ["r²SCAN relaxation of a strained layer in the DFT code, 4 runs (20 atoms): 42 to 89 s each on 16 vCPUs (AMD EPYC, Intel Xeon).", "r²SCAN bands and permittivity of a strained layer in the DFT code, 2 runs (20 atoms): 170 to 309 s each on 16 vCPUs (AMD EPYC, Intel Xeon).", "r²SCAN, HSE06, dielectric-dependent hybrid and spin–orbit levels of a strained layer in the DFT code, 2 runs (20 atoms): 160 to 337 s each on 16 vCPUs (AMD EPYC, Intel Xeon).", "r²SCAN relaxation of the superlattice (120 atoms): 452 s on 16 vCPUs (Intel Xeon)."]}